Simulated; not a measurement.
{"formula": "C6H7IO3", "space_group": "P2_1", "property": "effective masses", "method": {"name": "r²SCAN+rVV10 without spin–orbit coupling or phonons, as the bare bands' conductivity masses, averaged over each edge's carriers at 300 K", "program": "The DFT code and BoltzTraP2 26.3.1", "known_error": "We have no test on crystals of molecules or on bands as narrow as its electrons', whose masses depend strongly on the functional, and whose real carriers often hop as small polarons."}, "notes": ["A carrier's mass is the harmonic mean over directions.", "The distance to the next band is the least at one k-point, among the states within 0.1 eV of the edge.", "Spin–orbit coupling on its heavy atoms can change the masses markedly.", "Coordinates of k are in the reciprocal axes of the conventional cell.", "The remaining notes are on the crystal's structure and ground state.", "In a crystal of molecules, the gap in r²SCAN+rVV10 was typically 35 to 45% narrower than by G₀W₀ in our tests."], "values": {"electron_mass_mₑ": 3.2, "electron_masses_by_direction_mₑ": {"normal to the ab plane": 1.4, "along a": 7.2, "along b": 9.0}, "electron_density_of_states_mass_mₑ": 4.3, "effective_density_of_conduction_states_at_300_K_per_cm3": 2.3e+20, "conduction_bottom_at": "zone-boundary point k = (0.5, 0, −0.5)", "distance_to_the_next_conduction_band_eV": 0.0, "hole_mass_mₑ": 2.6, "hole_masses_by_direction_mₑ": {"along b": 1.7, "at 9° from c": 2.5, "at 9° from the normal to the bc plane": 6.4}, "hole_density_of_states_mass_mₑ": 3.3, "effective_density_of_valence_states_at_300_K_per_cm3": 1.5e+20, "valence_top_at": "zone-boundary point k = (0.5, 0, −0.5)", "distance_to_the_next_valence_band_eV": 0.15}, "structure": {"cell": {"a": 6.2, "b": 7.218, "c": 8.13, "beta": 100.29}, "sites": [["C", "2a", 0.0046, 0, 0.2349], ["C", "2a", 0.1018, 0.9335, 0.4116], ["C", "2a", 0.1705, 0.9791, 0.1189], ["C", "2a", 0.3184, 0.0297, 0.4706], ["C", "2a", 0.3894, 0.0641, 0.1869], ["C", "2a", 0.4529, 0.0824, 0.3665], ["H", "2a", 0.0266, 0.3654, 0.3957], ["H", "2a", 0.1066, 0.0366, -0.0044], ["H", "2a", 0.1375, 0.7845, 0.4019], ["H", "2a", 0.1392, 0.4142, 0.8102], ["H", "2a", 0.2194, 0.6904, 0.8109], ["H", "2a", 0.2004, 0.8312, 0.1003], ["H", "2a", 0.3858, 0.6381, 0.5874], ["O", "2a", 0.0528, 0.4596, 0.4836], ["O", "2a", 0.0629, 0.6883, 0.7611], ["O", "2a", 0.4853, 0.6153, 0.907], ["I", "2a", 0.4129, 0.0702, 0.7276]], "relaxed_in": "r²SCAN+rVV10", "starting_structure": "a measured one from the Crystallography Open Database"}, "ground_state": {"method": "r²SCAN+rVV10", "program": "dft", "energy_above_hull_meV_per_atom": 261, "magnetic_order": "none"}, "notes_on_the_results": {"notes": ["The remaining notes are on the crystal's structure and ground state.", "Its volume ends 8% smaller than in the measured structure from which it began. The calculation leaves out thermal and zero-point expansion."]}, "run_times": {"this_property": ["r²SCAN+rVV10 single point with band energies, 5 runs (34 atoms, 30 k-points): from 17 s (bands at 53 k-points) to 52 s (bands at 261 k-points) on 16 vCPUs, summing to 2.7 min.", "BoltzTraP2, band interpolation and Boltzmann transport (34 atoms, 5 bands, 561 irreducible k-points): 7 s on 4 vCPUs (Intel Xeon).", "Together these used 44 vCPU-minutes."]}}